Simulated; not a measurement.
{"formula": "Ga5P3Se3", "space_group": "Pmm2", "property": "Seebeck coefficient against doping and temperature", "of": {"carriers": "holes"}, "method": {"name": "Boltzmann equation at a constant relaxation time, on r²SCAN's bands with spin–orbit coupling", "program": "The DFT code and BoltzTraP2 26.3.1", "known_error": "In our only tests with gaps over 1 eV in r²SCAN, on three oxides and TiCoSb, whose gaps reach 2.2 eV, it fell short of all 14 measured coefficients, typically by a third. Our checks add no k-points between the lines that a note describes, so a value can occasionally be off by several times what they show, above all where many bands cross near an edge, as in a supercell."}, "notes": ["Each mass is that of one parabolic band with as many holes and the same conductivity or Seebeck coefficient.", "While one sign of carrier conducts, the coefficient depends on how the relaxation time changes with energy, and not on its length. The second set of values has scattering in proportion to the density of states, which in doped crystals missed measurements by more, nearly always falling short, and sometimes had the wrong sign.", "The highest power factor is sought among the dopings of 10¹⁷ to 10²¹ per cm³ that give the coefficient the carriers' own sign, and leave the Fermi level within 0.5 eV of the gap.", "Doping only moves the Fermi level in the static crystal's bands, which is crude at 10²¹ per cm³. Phonon drag and polarons are left out, and whether the crystal can be so doped or so heated isn't calculated."], "caution": "Some of these results are doubtful; see the notes after them.", "structure": {"cell": {"a": 3.86, "b": 11.578, "c": 5.509}, "sites": [["Ga", "1a", 0, 0, 0], ["Ga", "2g", 0, 0.3365, 0.0084], ["Ga", "2h", 0.5, 0.1632, 0.4969], ["P", "1c", 0.5, 0, 0.7516], ["P", "2g", 0, 0.1667, 0.2493], ["Se", "1b", 0, 0.5, 0.2591], ["Se", "2h", 0.5, 0.3412, 0.7306]], "relaxed_in": "r²SCAN", "starting_structure": "a calculated one, made by putting other elements into a structure from the Materials Project or the Crystallography Open Database and relaxing it with the learned potential PET-OMat"}, "values": {"net_doping_per_cm3": [1e+18, 1e+19, 1e+20, 1e+21], "seebeck_coefficient_microvolt_per_K": {"300 K": [527, 329, 136, 26], "600 K": [593, 395, 200, 47], "900 K": [603, 435, 239, 65]}, "seebeck_coefficient_with_scattering_by_density_of_states_microvolt_per_K": {"300 K": [514, 316, 122, 17], "600 K": [572, 373, 176, 42], "900 K": [451, 409, 214, 63]}, "seebeck_coefficient_by_axis_microvolt_per_K": {"a": {"300 K": [528, 330, 137, 30], "600 K": [596, 398, 203, 52], "900 K": [620, 440, 244, 70]}, "b": {"300 K": [474, 282, 138, null], "600 K": [594, 403, 221, null], "900 K": [-825, 364, null, null]}, "c": {"300 K": [521, 323, 128, -28], "600 K": [575, 376, 178, -26], "900 K": [530, 401, 202, -13]}}, "conductivity_over_relaxation_time_1e18_per_ohm_m_s": {"300 K": [0.036, 0.36, 3.5, 23], "600 K": [0.032, 0.32, 3.1, 22], "900 K": [0.03, 0.29, 2.8, 21]}, "conductivity_over_relaxation_time_by_axis_1e18_per_ohm_m_s": {"a": {"300 K": [0.093, 0.93, 8.9, 63], "600 K": [0.084, 0.84, 8.1, 62], "900 K": [0.078, 0.77, 7.5, 59]}, "b": {"300 K": [5.8e-05, 0.00054, 0.0039, null], "600 K": [4.3e-05, 0.00043, 0.004, null], "900 K": [0.00041, 0.00048, null, null]}, "c": {"300 K": [0.016, 0.16, 1.5, 4.6], "600 K": [0.013, 0.13, 1.2, 4.1], "900 K": [0.011, 0.1, 0.95, 3.7]}}, "undoped_seebeck_coefficient_microvolt_per_K": {"600 K": -514, "900 K": -384}, "undoped_seebeck_coefficient_with_scattering_by_density_of_states_microvolt_per_K": {"600 K": -866, "900 K": -568}, "undoped_seebeck_coefficient_by_axis_microvolt_per_K": {"a": {"600 K": -263, "900 K": -188}, "b": {"600 K": -1027, "900 K": -787}, "c": {"600 K": -756, "900 K": -581}}, "undoped_conductivity_over_relaxation_time_1e18_per_ohm_m_s": {"600 K": 0.00017, "900 K": 0.0095}, "undoped_conductivity_over_relaxation_time_by_axis_1e18_per_ohm_m_s": {"a": {"600 K": 0.00029, "900 K": 0.017}, "b": {"600 K": 8.1e-05, "900 K": 0.0047}, "c": {"600 K": 0.00013, "900 K": 0.0069}}, "undoped_carriers_of_each_sign_per_cm3": {"600 K": 1200000000000000.0, "900 K": 7.8e+16}, "fermi_level_below_the_valence_band_top_eV": {"300 K": [-0.1, -0.04, 0.04, 0.28], "600 K": [-0.25, -0.13, 0.0, 0.27], "900 K": [-0.42, -0.24, -0.05, 0.27]}, "conductivity_mass_in_electron_masses": {"300 K": [0.77, 0.78, 0.82, 1.2], "600 K": [0.87, 0.87, 0.91, 1.3], "900 K": [0.97, 0.97, 1.0, 1.3]}, "seebeck_mass_in_electron_masses": {"300 K": [1.3, 1.3, 1.1, 0.88], "600 K": [1.1, 1.1, 1.0, 0.79], "900 K": [0.99, 0.99, 0.96, 0.74]}, "highest_power_factor_over_relaxation_time_1e10_W_per_m_K2_s": {"300 K": 6.6, "600 K": 13, "900 K": 18}, "doping_at_that_power_factor_per_cm3": {"300 K": 7e+19, "600 K": 1e+20, "900 K": 2e+20}, "seebeck_coefficient_at_that_power_factor_microvolt_per_K": {"300 K": 170, "600 K": 169, "900 K": 173}, "gap_of_these_bands_eV": 1.07}, "ground_state": {"method": "r²SCAN", "program": "dft", "energy_above_hull_meV_per_atom": 6, "magnetic_order": "none"}, "notes_on_the_results": {"notes": ["The undoped crystal's own electrons and holes change the coefficient by 10 μV/K or more up to 10¹⁸ per cm³ at 900 K, and the second set's often at heavier doping and lower temperature too. Those values hang on the gap, and on giving electrons and holes the same relaxation time. r²SCAN usually makes a gap too narrow. HSE06 gives these bands a gap of 1.58 eV.", "The bands have a gap of 1.07 eV, against a gap of 1.08 eV without spin–orbit coupling.", "Within 0.3 eV of their top, the valence bands have maxima at Γ (one valley).", "The sums count the calculated bands' states within 1.2 eV of the band edges, with BoltzTraP2's limit on the Fermi function's argument (fd._FD_XMAX) set to 60. For the second set, our script finds the mean squared velocity at each energy in bins of 0.005 meV, on up to eight randomly shifted k-meshes.", "BoltzTraP2 interpolated the bands from 400 k-points that symmetry leaves distinct, and misses further points near the edges by about 1 meV. The crystal's lattice planes lie up to 11.6 Å apart, so each k-point near a band edge was put on a line of 12 across the zone, at right angles to those planes. As a check, the sums were repeated with lines of half as many, and with a Fourier series that is smoother from one line to the next, each time with other random shifts. That changes the given tables of Seebeck coefficients and conductivities by 5% or less, with a coefficient's size taken as at least 86 μV/K and at most 500. Any that it changes by over 5%, or doesn't give, is null, as is an axis's coefficient wherever its conductivity is. So is any mass or power factor that rests on one, or itself changes by over 10%, or whose best doping isn't settled.", "The undoped values hang on the gap, and the coefficient above all on the assumption that electrons and holes have the same relaxation time. At 600 and 900 K they hold only for a perfect crystal, since a real one's defects can outnumber so few carriers. At 300 K so few carriers cross the gap that they aren't given.", "The values without an axis are for grains of all orientations side by side. It can conduct under 5% as well along b as it does at best, so the coefficient there is of little use, and a few carriers of the other sign can set it.", "The remaining notes are on the crystal's structure and ground state.", "At its size, the gap in r²SCAN is typically 20 to 40% too narrow, by our tests, and can be under half the real one."]}, "run_times": {"this_property": ["r²SCAN+SOC single point with band energies, 3 runs (11 atoms, 32 k-points): from 22 s (bands at 42 k-points) to 45 s (bands at 106 k-points) on 16 vCPUs (AMD EPYC), summing to 1.8 min.", "r²SCAN+SOC single point with band energies (11 atoms, 32 k-points, bands at 202 k-points): 1.7 min on 16 vCPUs (Intel Xeon).", "BoltzTraP2, band interpolation and Boltzmann transport, 3 runs (11 atoms, 18 bands): from 15 s (281 irreducible k-points) to 18 s (400 irreducible k-points) on 4 vCPUs (AMD EPYC), summing to 49 s.", "BoltzTraP2, band interpolation and search for valleys (11 atoms, 18 bands, 204 irreducible k-points): 3 s on 4 vCPUs (AMD EPYC).", "Together these used 58 vCPU-minutes."]}}